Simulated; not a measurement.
{"formula": "K2Ba(NO2)4", "space_group": "C2/m", "property": "orbital make-up of the electronic states", "method": {"name": "r²SCAN, with Löwdin's projections of the states", "program": "our DFT code", "known_error": "In our tests on 61 crystals, our DFT code and VASP agreed within 0.05 eV on a centre and 1 point on a share nine times in ten, but another choice of orbitals often changes a share by 10 to 60% of itself, and typically moves a centre by 0.1 eV, or by 0.3 for an early metal's d and 0.7 for a metal's p."}, "notes": ["Our DFT code projects the states on free atoms' orbitals, made orthogonal by Löwdin's method, and our own script averages over energy, so counts and shares are approximate.", "A shell's centre is the mean energy of the middle 80% of its filled states, over all its element's atoms, and its marks are the means around their 10% and 90% points. Its count includes its share of the bonds, so a formally empty shell has one too.", "What a shell has below the lowest energy that is counted, as in the 2s bands of N, O and F, is left out, so its count can be short.", "Energies are from the valence-band top, and states are counted down to −12 eV, or −17 for K 3p and Ba 5p. A shell may have gaps between its marks, so its centre is a mean and needn't be a level. Weight in a distant band can pull a mark far out, and the centre too.", "The shares of the highest filled and the lowest empty state are means over any states that are degenerate with them. Those within 0.3 eV can differ, since a flatter band nearby can outweigh that state.", "The rest of the states lies in shells that aren't named, such as most elements' outer s, or in no orbital, as between the atoms. Most metals' empty p shells aren't projected on, so their neighbours' counts and shares take in part of that weight.", "The empty d shell of Ba is projected on for the shares, and not for the counts.", "The d shell of Ba is wide enough to take in part of the neighbours' states, so its weight in the filled states can be too high.", "These states are calculated without spin–orbit coupling, which would split Ba 5p.", "The remaining notes are on the crystal's structure and ground state.", "The gap in r²SCAN is typically 20 to 30% too narrow, by our tests."], "values": {"filled_shells": {"K 3p": {"electrons_per_atom": 6.0, "centre_eV": -12.44, "lower_mark_eV": -12.6, "upper_mark_eV": -12.2}, "Ba 5p": {"electrons_per_atom": 6.0, "centre_eV": -10.95, "lower_mark_eV": -11.7, "upper_mark_eV": -9.4}, "N 2p": {"electrons_per_atom": 2.6, "centre_eV": -6.18, "lower_mark_eV": -7.6, "upper_mark_eV": -0.9}, "O 2p": {"electrons_per_atom": 4.5, "centre_eV": -3.92, "lower_mark_eV": -8.3, "upper_mark_eV": -0.8}}, "shares_within_0.3_eV_of_the_valence_band_top_percent": {"O 2p": 61, "N 2p": 21, "Ba 5d": 3, "the rest": 15}, "shares_within_0.3_eV_of_the_conduction_band_bottom_percent": {"N 2p": 49, "O 2p": 46, "Ba 5d": 2, "the rest": 3}, "shares_of_the_highest_filled_state_percent": {"O 2p": 63, "N 2p": 22, "the rest": 16}, "shares_of_the_lowest_empty_state_percent": {"N 2p": 46, "O 2p": 44, "Ba 5d": 7, "the rest": 3}}, "structure": {"cell": {"a": 13.04, "b": 12.375, "c": 13.016, "beta": 119.98}, "sites": [["K", "8j", 0.1588, 0.2495, 0.3351], ["K", "8j", 0.1757, 0.2482, 0.8347], ["Ba", "2a", 0, 0, 0], ["Ba", "2b", 0, 0.5, 0], ["Ba", "2c", 0, 0, 0.5], ["Ba", "2d", 0, 0.5, 0.5], ["N", "4g", 0, 0.2686, 0], ["N", "4h", 0, 0.2686, 0.5], ["N", "4i", 0.0079, 0, 0.7665], ["N", "4i", 0.2301, 0, 0.4954], ["N", "4i", 0.2332, 0, 0.0023], ["N", "4i", 0.2431, 0, 0.7298], ["N", "4i", 0.26, 0, 0.2653], ["N", "4i", 0.4896, 0, 0.231], ["O", "8j", 0.0078, 0.0856, 0.7144], ["O", "8j", 0.013, 0.4144, 0.7184], ["O", "8j", 0.0384, 0.2147, 0.9446], ["O", "8j", 0.0939, 0.2147, 0.5539], ["O", "8j", 0.2039, 0.4144, 0.2196], ["O", "8j", 0.208, 0.0856, 0.2133], ["O", "8j", 0.2148, 0.4144, 0.9973], ["O", "8j", 0.2182, 0.4144, 0.5047]], "relaxed_in": "r²SCAN", "starting_structure": "a calculated one from the Materials Project"}, "ground_state": {"method": "r²SCAN", "program": "our DFT code", "energy_above_hull_meV_per_atom": 69, "magnetic_order": "none"}, "notes_on_the_results": {"notes": ["The highest energy at which K 3p holds most of the states is −12.30 eV, and the next band begins 0.45 eV above that. The highest energy at which Ba 5p holds most of the states is −10.95 eV, with no empty range between that and the next filled states."]}, "run_times": {"this_property": ["Our DFT code, r²SCAN single point with density of states, 2 runs (60 atoms, 3×3×3 k-mesh, 7×7×7 k-mesh for the density of states): 4.7 to 5.3 min each on 16 vCPUs (AMD EPYC).", "Of these, the runs added for the analysis of the shells (methods run: r²SCAN) used 75 vCPU-minutes.", "Of these, the runs added for the analysis of the band edges (methods run: r²SCAN) used 85 vCPU-minutes.", "A calculation may also rest on runs that weren't added for it."]}}